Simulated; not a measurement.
{"material": "In(101) on ZrO₂(210) (polar orthorhombic hafnia structure)", "family": "metal films on oxides and halides", "design": {"metal": "In(101)", "substrate": "o-ZrO2(210)"}, "interface": "In(101) on ZrO₂(210) (polar orthorhombic hafnia structure)", "metal_structure": "body-centred tetragonal", "model": "A clean film on a clean face, at 0 K. It is strained to a common cell with at least six of its atoms to a layer, and never to a smaller one or a multiple of that, even where the two lattices match, so it usually meets the face at many different sites. The work of adhesion is the work to part them, or twice the metal's surface energy if that is less. The contact angle follows from it by the Young–Dupré equation.", "method": "r²SCAN+rVV10 with PAW at 450 eV, in the DFT code. The learned potential PET-MAD searched for the face's reconstruction and the film's placing, and DFT relaxed the lowest that it found, with the ceramic's lower half held and the film's outer layers rigid. There is no dipole correction. Each material's crystal and surface energy, and an insulator's band edges, were calculated once beforehand, and aren't among this design's timed runs.", "check_against_measurements": {"summary": "The work of adhesion was compared with published wetting, mostly read at second hand (Harding 1970, Ogino 1973, Li 1992, Gladkikh 2015, and others). Nearly all is of liquid drops, whose works were divided by 0.78, the median ratio of the liquids' measured tensions to the calculated surface energies. On 46 pairs, changes were 0.73 J/m² off, against 0.84 for predicting none, but changes of substrate alone were no better than predicting none, and Fe, Co and Ni on silica came out about 1 J/m² too low. So the least change is supported only for a change of metal. A single contact angle, fitted to all pairs, does better, at 0.60. Pairs that reacted in the laboratory were left out, though some are allowed here, such as Ti on MgO. The angle was not scored, and the height and the barrier are unchecked. Three pairs that were found later, on Y₂O₃ and BaTiO₃, were missed by 0.4 to 0.6 J/m², and leave those figures nearly as they are. Only 16 of the listed crystals were compared, so the rest are unchecked, as are films of Sb, Bi and compounds.", "properties": {"work of adhesion": {"bar": "missed, with an error in a change of 0.73 J/m² where at most 0.45 was allowed, and 73% of signs right where 80% were needed", "least_change_taken_as_resolved": "0.8 J/m²"}}, "failed": {"a work of adhesion's change between two substrates": "an error in a change of 0.68 J/m², against a bar of 0.45 and 0.60 for predicting no change"}}, "caution": "Some of these results are doubtful; see the notes after them.", "work_of_adhesion_J_per_m2": 0.71, "work_to_part_J_per_m2": 0.71, "work_to_part_before_sides_relax_J_per_m2": 1.09, "work_to_part_by_PET_MAD_J_per_m2": 0.53, "given_back_as_sides_relax_J_per_m2": {"film": 0.16, "ceramic": 0.21}, "contact_angle_degrees": 68, "metal_surface_energy_J_per_m2": 0.52, "ceramic_surface_energy_mean_of_both_faces_J_per_m2": 1.75, "first_layer_above_highest_ceramic_atom_angstrom": 2.03, "first_layer_to_nearest_ceramic_atom": {"In–O": {"least_angstrom": 2.24, "mean_angstrom": 2.92, "film_atoms": 12, "film_atoms_near_the_least": 5, "near_means_within_angstrom": 0.35}, "In–Zr": {"least_angstrom": 3.09, "mean_angstrom": 3.44, "film_atoms": 12, "film_atoms_near_the_least": 6, "near_means_within_angstrom": 0.35}}, "in_the_top_angstrom_of_a_cell_of_the_bare_face": "4 O and 2 Zr", "area_angstrom2": 116.1, "film_principal_strains": [0.0316, -0.0131], "angle_as_laid_between_film_shortest_in_plane_bond_and_face_shortest_repeat_degrees": 59.3, "k_mesh": [3, 2, 1], "electron_barrier_with_HSE06_edges_eV": 1.49, "ceramic_HSE06_gap_on_its_mesh_eV": 5.52, "barrier_range_over_the_middle_atoms_eV": 0.69, "barrier_definition": "The bulk's HSE06 conduction edge, lined up on the electrostatic potential at the slab's middle atoms, less the slab's r²SCAN+rVV10 Fermi level. The range is the span of those atoms' line-ups. That span is between single sites of a thin, relaxed slab, and isn't the mean's error. In 173 test designs the innermost atoms alone moved the mean by at most about 0.25 eV.", "bulk_HSE06_and_r2SCAN_edges_seconds_on_16_CPUs": 137, "crystals": ["ZrO₂ is indexed in Pca21, with a = 5.271 Å, b = 5.061 Å, c = 5.084 Å, as DFT relaxed it. It started from the Materials Project's entry mp-556605, which PET-MAD relaxed first."], "structure_relaxed_by_PET_MAD": {"cell_angstrom": [[0.0, 10.169, 0.0], [-11.413, 0.0, 0.0], [0.0, 0.0, 30.138]], "elements": ["O", "O", "Zr", "Zr", "Zr", "Zr", "O", "O", "O", "O", "O", "O", "O", "O", "O", "O", "O", "O", "Zr", "Zr", "Zr", "Zr", "O", "O", "O", "O", "Zr", "Zr", "Zr", "Zr", "O", "O", "O", "O", "O", "O", "O", "O", "O", "O", "O", "O", "Zr", "Zr", "Zr", "Zr", "O", "O", "O", "O", "Zr", "Zr", "Zr", "Zr", "O", "O", "O", "O", "O", "O", "O", "O", "O", "O", "O", "O", "Zr", "Zr", "Zr", "Zr", "O", "O", "O", "O", "Zr", "Zr", "Zr", "Zr", "O", "O", "O", "O", "O", "O", "O", "O", "O", "O", "O", "O", "Zr", "Zr", "Zr", "Zr", "O", "O", "In", "In", "In", "In", "In", "In", "In", "In", "In", "In", "In", "In", "In", "In", "In", "In", "In", "In", "In", "In", "In", "In", "In", "In", "In", "In", "In", "In", "In", "In", "In", "In", "In", "In", "In", "In", "In", "In", "In", "In", "In", "In", "In", "In", "In", "In", "In", "In"], "positions_angstrom": [[-1.14, 0.905, 5.537], [-1.14, 5.989, 5.537], [-11.19, 2.089, 6.309], [-11.19, 7.173, 6.309], [-5.427, 0.148, 6.143], [-5.427, 5.232, 6.143], [-6.975, 1.186, 5.5], [-6.975, 6.27, 5.5], [-3.834, 1.357, 6.306], [-3.834, 6.442, 6.306], [-3.708, 3.948, 6.546], [-3.708, 9.032, 6.546], [-9.582, 0.937, 6.485], [-9.582, 6.022, 6.485], [-9.53, 3.463, 6.622], [-9.53, 8.547, 6.622], [-6.193, 3.498, 6.89], [-6.193, 8.583, 6.89], [-7.883, 2.297, 6.917], [-7.883, 7.381, 6.917], [-2.206, 0.11, 7.046], [-2.206, 5.194, 7.046], [-0.918, 3.475, 7.254], [-0.918, 8.559, 7.254], [-5.745, 0.954, 7.963], [-5.745, 6.038, 7.963], [-4.341, 2.63, 7.973], [-4.341, 7.714, 7.973], [-9.827, 10.003, 8.22], [-9.827, 4.919, 8.22], [-0.275, 0.998, 8.043], [-0.275, 6.083, 8.043], [-8.247, 1.211, 8.626], [-8.247, 6.296, 8.626], [-8.144, 3.771, 8.846], [-8.144, 8.855, 8.846], [-2.832, 1.285, 8.72], [-2.832, 6.37, 8.72], [-2.765, 3.809, 9.026], [-2.765, 8.893, 9.026], [-10.61, 3.28, 9.332], [-10.61, 8.365, 9.332], [-1.084, 2.549, 9.271], [-1.084, 7.633, 9.271], [-6.64, 0.007, 9.559], [-6.64, 5.091, 9.559], [-5.507, 3.253, 9.575], [-5.507, 8.337, 9.575], [-10.085, 0.751, 10.325], [-10.089, 5.842, 10.326], [-8.91, 2.504, 10.34], [-8.908, 7.584, 10.349], [-3.008, 0.046, 10.586], [-3.005, 5.124, 10.591], [-4.894, 0.766, 10.577], [-4.905, 5.842, 10.609], [-1.354, 1.292, 10.911], [-1.374, 6.38, 10.921], [-1.24, 3.855, 11.161], [-1.26, 8.928, 11.182], [-7.383, 1.21, 11.089], [-7.372, 6.291, 11.104], [-7.28, 3.733, 11.283], [-7.264, 8.821, 11.305], [-3.766, 3.537, 11.868], [-3.807, 8.64, 11.879], [-5.625, 2.45, 11.635], [-5.621, 7.525, 11.637], [-11.134, 0.04, 11.911], [-11.136, 5.149, 11.927], [-9.809, 3.459, 11.97], [-9.835, 8.512, 11.974], [-3.159, 0.93, 12.691], [-3.208, 6.032, 12.712], [-1.899, 2.631, 12.738], [-1.926, 7.704, 12.76], [-7.588, 10.004, 12.919], [-7.596, 4.859, 12.941], [-9.34, 0.912, 13.043], [-9.329, 5.991, 13.056], [-5.95, 0.984, 13.24], [-6.012, 6.103, 13.374], [-5.881, 3.574, 13.392], [-5.896, 8.622, 13.468], [-0.416, 1.362, 13.352], [-0.403, 6.484, 13.335], [-0.301, 3.879, 13.642], [-0.3, 8.977, 13.661], [-8.446, 3.634, 14.357], [-8.458, 8.776, 14.344], [-10.113, 2.596, 13.868], [-10.102, 7.664, 13.905], [-4.325, 9.884, 13.764], [-4.304, 4.709, 13.782], [-2.855, 3.393, 14.386], [-2.865, 8.551, 14.4], [-5.847, 10.28, 16.652], [-7.729, 12.959, 16.415], [-10.736, 12.157, 16.883], [-3.344, 11.952, 16.375], [-5.16, 14.49, 16.906], [-8.748, 16.216, 16.652], [-12.524, 14.668, 15.781], [-3.242, 17.028, 16.23], [-6.274, 17.523, 15.389], [-8.831, 9.68, 16.553], [-11.376, 17.805, 16.903], [-1.183, 9.983, 15.435], [-8.552, 11.186, 19.375], [-11.766, 13.184, 19.344], [-2.829, 11.032, 19.276], [-5.657, 12.562, 19.296], [-8.686, 14.431, 19.16], [-11.43, 16.254, 19.382], [-3.016, 14.687, 19.207], [-5.94, 16.253, 19.25], [-8.61, 18.04, 19.242], [-11.43, 9.738, 19.184], [-2.832, 17.952, 19.089], [-5.63, 9.212, 19.389], [-7.37, 9.056, 21.939], [-10.224, 10.75, 21.939], [-1.664, 9.056, 21.939], [-4.517, 10.75, 21.939], [-7.37, 12.445, 21.939], [-10.224, 14.14, 21.939], [-1.664, 12.445, 21.939], [-4.517, 14.14, 21.939], [-7.37, 15.835, 21.939], [-10.224, 17.53, 21.939], [-1.664, 15.835, 21.939], [-4.517, 17.53, 21.939], [-6.512, 10.915, 24.638], [-9.365, 12.61, 24.638], [-12.218, 10.915, 24.638], [-3.658, 12.61, 24.638], [-6.512, 14.305, 24.638], [-9.365, 16.0, 24.638], [-12.218, 14.305, 24.638], [-3.658, 16.0, 24.638], [-6.512, 17.694, 24.638], [-9.365, 9.22, 24.638], [-12.218, 17.694, 24.638], [-3.658, 9.22, 24.638]]}, "structure_relaxed_by_DFT": {"cell_angstrom": [[0.0, 10.169, 0.0], [-11.413, 0.0, 0.0], [0.0, 0.0, 30.138]], "elements": ["O", "O", "Zr", "Zr", "Zr", "Zr", "O", "O", "O", "O", "O", "O", "O", "O", "O", "O", "O", "O", "Zr", "Zr", "Zr", "Zr", "O", "O", "O", "O", "Zr", "Zr", "Zr", "Zr", "O", "O", "O", "O", "O", "O", "O", "O", "O", "O", "O", "O", "Zr", "Zr", "Zr", "Zr", "O", "O", "O", "O", "Zr", "Zr", "Zr", "Zr", "O", "O", "O", "O", "O", "O", "O", "O", "O", "O", "O", "O", "Zr", "Zr", "Zr", "Zr", "O", "O", "O", "O", "Zr", "Zr", "Zr", "Zr", "O", "O", "O", "O", "O", "O", "O", "O", "O", "O", "O", "O", "Zr", "Zr", "Zr", "Zr", "O", "O", "In", "In", "In", "In", "In", "In", "In", "In", "In", "In", "In", "In", "In", "In", "In", "In", "In", "In", "In", "In", "In", "In", "In", "In", "In", "In", "In", "In", "In", "In", "In", "In", "In", "In", "In", "In", "In", "In", "In", "In", "In", "In", "In", "In", "In", "In", "In", "In"], "positions_angstrom": [[-1.14, 0.905, 5.537], [-1.14, 5.989, 5.537], [-11.19, 2.089, 6.309], [-11.19, 7.173, 6.309], [-5.427, 0.148, 6.143], [-5.427, 5.232, 6.143], [-6.975, 1.186, 5.5], [-6.975, 6.27, 5.5], [-3.834, 1.357, 6.306], [-3.834, 6.442, 6.306], [-3.708, 3.948, 6.546], [-3.708, 9.032, 6.546], [-9.582, 0.937, 6.485], [-9.582, 6.022, 6.485], [-9.53, 3.463, 6.622], [-9.53, 8.547, 6.622], [-6.193, 3.498, 6.89], [-6.193, 8.583, 6.89], [-7.883, 2.297, 6.917], [-7.883, 7.381, 6.917], [-2.206, 0.11, 7.046], [-2.206, 5.194, 7.046], [-0.918, 3.475, 7.254], [-0.918, 8.559, 7.254], [-5.745, 0.954, 7.963], [-5.745, 6.038, 7.963], [-4.341, 2.63, 7.973], [-4.341, 7.714, 7.973], [-9.827, 10.003, 8.22], [-9.827, 4.919, 8.22], [-0.275, 0.998, 8.043], [-0.275, 6.083, 8.043], [-8.247, 1.211, 8.626], [-8.247, 6.296, 8.626], [-8.144, 3.771, 8.846], [-8.144, 8.855, 8.846], [-2.832, 1.285, 8.72], [-2.832, 6.37, 8.72], [-2.765, 3.809, 9.026], [-2.765, 8.893, 9.026], [-10.61, 3.28, 9.332], [-10.61, 8.365, 9.332], [-1.084, 2.549, 9.271], [-1.084, 7.633, 9.271], [-6.64, 0.007, 9.559], [-6.64, 5.091, 9.559], [-5.507, 3.253, 9.575], [-5.507, 8.337, 9.575], [-10.08, 0.736, 10.302], [-10.084, 5.831, 10.296], [-8.907, 2.495, 10.35], [-8.91, 7.576, 10.364], [-3.009, 0.04, 10.616], [-3.003, 5.129, 10.608], [-4.892, 0.767, 10.552], [-4.904, 5.843, 10.577], [-1.349, 1.284, 10.884], [-1.358, 6.375, 10.893], [-1.237, 3.85, 11.143], [-1.252, 8.924, 11.181], [-7.375, 1.217, 11.074], [-7.371, 6.302, 11.082], [-7.271, 3.747, 11.272], [-7.252, 8.829, 11.312], [-3.768, 3.533, 11.844], [-3.798, 8.641, 11.859], [-5.624, 2.444, 11.647], [-5.609, 7.522, 11.679], [-11.128, 0.027, 11.921], [-11.137, 5.145, 11.931], [-9.806, 3.446, 11.939], [-9.846, 8.485, 11.961], [-3.153, 0.918, 12.675], [-3.202, 6.035, 12.657], [-1.889, 2.629, 12.735], [-1.925, 7.713, 12.781], [-7.561, 9.989, 12.948], [-7.572, 4.887, 12.925], [-9.323, 0.891, 13.018], [-9.336, 5.979, 13.015], [-5.912, 0.988, 13.206], [-5.967, 6.095, 13.284], [-5.876, 3.569, 13.386], [-5.858, 8.634, 13.481], [-0.386, 1.376, 13.298], [-0.4, 6.486, 13.306], [-0.287, 3.878, 13.614], [-0.283, 8.983, 13.678], [-8.426, 3.629, 14.281], [-8.404, 8.688, 14.274], [-10.12, 2.593, 13.827], [-10.098, 7.655, 13.898], [-4.303, 9.877, 13.8], [-4.31, 4.722, 13.748], [-2.827, 3.457, 14.325], [-2.91, 8.493, 14.383], [-6.202, 10.55, 16.617], [-7.756, 13.137, 16.317], [-10.594, 12.089, 16.804], [-3.287, 11.612, 16.556], [-4.981, 14.209, 16.852], [-8.929, 16.072, 16.677], [-12.685, 14.257, 15.964], [-3.484, 17.015, 16.256], [-6.494, 17.744, 15.694], [-9.164, 9.333, 16.747], [-11.836, 17.122, 16.731], [-0.977, 9.74, 15.758], [-8.408, 10.934, 19.297], [-11.405, 12.547, 19.45], [-2.597, 10.636, 19.277], [-5.51, 12.363, 19.282], [-8.322, 14.266, 19.227], [-11.184, 15.811, 19.318], [-2.665, 14.219, 19.099], [-5.513, 15.956, 19.279], [-8.27, 17.679, 19.281], [-11.216, 9.063, 19.288], [-2.668, 17.557, 19.146], [-5.456, 9.043, 19.194], [-7.574, 9.119, 21.885], [-10.427, 10.814, 21.885], [-1.867, 9.119, 21.885], [-4.72, 10.814, 21.885], [-7.574, 12.509, 21.885], [-10.427, 14.204, 21.885], [-1.867, 12.509, 21.885], [-4.72, 14.204, 21.885], [-7.574, 15.898, 21.885], [-10.427, 17.593, 21.885], [-1.867, 15.898, 21.885], [-4.72, 17.593, 21.885], [-6.715, 10.979, 24.585], [-9.568, 12.674, 24.585], [-12.421, 10.979, 24.585], [-3.862, 12.674, 24.585], [-6.715, 14.368, 24.585], [-9.568, 16.063, 24.585], [-12.421, 14.368, 24.585], [-3.862, 16.063, 24.585], [-6.715, 17.758, 24.585], [-9.568, 9.284, 24.585], [-12.421, 17.758, 24.585], [-3.862, 9.284, 24.585]]}, "notes_on_the_results": {"warnings": ["The first layer's atoms have moved sideways against one another by 1.1 Å in rms, so that layer has turned or rearranged under the rest of the film, and the results are for that structure. In PET-MAD this placing takes 0.53 J/m² to part, against a median of 0.50 for all 16."]}, "run_times": ["search of a film's placings with PET-MAD (144 atoms): 140 s on 16 vCPUs (Intel Xeon).", "r²SCAN+rVV10 relaxation of a slab, 5 runs (48 to 144 atoms): 20 to 988 s each on 16 vCPUs (AMD EPYC, Intel Xeon).", "r²SCAN+rVV10 levels of a slab (144 atoms): 69 s on 16 vCPUs (AMD EPYC)."]}